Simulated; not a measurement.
{"formula": "Ta4N5", "space_group": "I4/m", "property": "vacancy", "of": {"defect": "N vacancy", "site": ["N", "8h", 0.1915, 0.5916, 0], "charge": 0}, "method": {"name": "r²SCAN supercell, relaxed in a fixed cell", "program": "dft", "known_error": "In 25 pure metals the vacancy's energy was 0.3 eV from the measured one on average and up to 1.1 eV off; no alloy or metallic compound was checked, and of magnetic compounds only two oxides, whose O vacancies were 0.3 and 0.9 eV too high."}, "notes": ["It is in a supercell of 72 atoms that repeats every 9.7 Å.", "In the compound the chemical potential of N is at most its element's, and wherever it is lower, the vacancy costs less by as much.", "An element's sites are numbered in the order in which the structure lists them.", "The values leave out spin–orbit coupling."], "structure": {"cell": {"a": 6.862, "c": 4.267}, "sites": [["Ta", "8h", 0.1055, 0.2832, 0], ["N", "2a", 0, 0, 0], ["N", "8h", 0.1915, 0.5916, 0]], "relaxed_in": "r²SCAN", "starting_structure": "a calculated one from the Materials Project"}, "values": {"formation_energy_with_its_atom_put_in_its_element_eV": 2.66, "the_same_with_no_atom_moved_eV": 3.01, "element_as": "N₂ molecules", "change_of_net_moment_muB": 0.0}, "ground_state": {"method": "r²SCAN", "program": "dft", "energy_above_hull_meV_per_atom": 52, "magnetic_order": "none"}, "notes_on_the_results": {"notes": ["Of the sites that DFT relaxed, the cheapest is N2.", "Relaxing moves the nearest atoms: 5 Ta by between 0.14 Å inwards and 0.06 Å outwards.", "A learned potential (PET-OMat) gave DFT its first guesses, and found no other low minimum by pushing the atoms around this vacancy. Also relaxed: N1, 2.28 eV higher (its largest move is Ta's 0.07 Å). That comparison is only on the relaxation's coarser k-points."]}, "run_times": {"this_property": ["The learned potential PET-OMat, relaxations of a supercell with a vacancy (71 atoms, 2 defect positions): 20 s on 16 vCPUs (Intel Xeon).", "r²SCAN relaxation in a fixed cell, 4 runs (3×3×3 k-mesh): from 25 s to 84 s (both of those: 71 atoms, 7 steps) on 16 vCPUs (AMD EPYC), summing to 3.6 min.", "r²SCAN single point, 8 runs: from 26 s (71 atoms, 3×3×3 k-mesh, spin-polarised) to 3.5 min (71 atoms, 200 k-points) on 16 vCPUs (AMD EPYC), summing to 8.5 min.", "r²SCAN single point (9 atoms, 216 k-points): 17 s on 4 vCPUs (AMD EPYC).", "Together these used 3.3 vCPU-hours.", "Its runs, timed or not, include those on the perfect crystal, but not any shared ones behind its element's energy."]}}